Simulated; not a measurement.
{"material": "amorphous W₅₉Cu₂₉Al₁₂", "nominal_atomic_percent": {"Al": 12.0, "Cu": 29.0, "W": 59.0}, "how_its_cells_were_made": "The learned potential PET-MAD-S 1.6 cooled 6 melts of about 100 atoms (starting temperature 2900 to 3300 K) at 32 to 98 K/ps, with its pressure corrected to DFT's, to 45% of their starting temperature, and then to 300 K in a few ps. VASP, in r²SCAN at one k-point, without spin, then relaxed each glass's atoms and volume at 0 K. So fast a quench leaves more disorder than a real glass has, and the composition may really crystallise or unmix.", "cell": "Number 3 of 5. One cell's values scatter about the glass's.", "atoms_in_the_cell": {"Al": 12, "Cu": 30, "W": 60}, "structure": {"method": "A learned potential's quench, relaxed in r²SCAN by VASP.", "cubic_cell_side_angstrom": 11.473, "positions_angstrom": {"Al": [[2.46, 0.79, 1.58], [6.57, 5.58, 7.73], [3.49, 2.52, 5.2], [8.87, 2.48, 2.27], [9.17, 9.36, 5.14], [0.8, 3.05, 8.08], [11.47, 11.47, 11.18], [2.23, 4.81, 9.48], [6.96, 8.71, 3.37], [8.96, 5.78, 9.35], [5.46, 6.45, 3.99], [4.57, 2.02, 7.47]], "Cu": [[3.15, 10.04, 2.54], [5.89, 8.16, 0.06], [6.67, 1.84, 2.78], [3.27, 4.89, 4.83], [10.75, 4.97, 5.96], [6.05, 6.11, 1.55], [9.47, 4.85, 3.55], [9.48, 11.43, 1.49], [11.25, 5.77, 8.31], [9.61, 6.94, 4.72], [4.48, 6.7, 6.22], [8.03, 6.7, 2.8], [4.84, 1.48, 1.32], [4.65, 3.42, 2.99], [2.99, 2.49, 9.15], [9.18, 6.96, 7.14], [3.43, 4.15, 7.27], [1.57, 0.7, 9.6], [6.96, 2.74, 7.43], [10.75, 6.43, 10.88], [3.88, 1.05, 3.47], [11.07, 1.79, 6.27], [8.01, 11.43, 3.59], [4.03, 6.44, 8.55], [8.22, 5.05, 5.94], [4.47, 8.12, 2.05], [1.39, 3.59, 5.74], [7.31, 9.87, 1.12], [3.38, 0.98, 10.95], [6.82, 10.25, 5.4]], "W": [[7.03, 4.35, 3.41], [5.05, 4.07, 9.45], [5.66, 4.16, 5.57], [4.09, 11.23, 5.85], [5.59, 10.82, 2.96], [1.68, 7.76, 1.6], [1.49, 5.4, 0.56], [5.62, 1.5, 9.96], [0.8, 5.58, 3.75], [8.59, 5.01, 0.69], [10.65, 0.74, 8.68], [1.93, 0.63, 7.07], [4.6, 8.98, 4.69], [6.15, 1.5, 5.2], [11.45, 1.56, 1.86], [9.68, 1.98, 11.17], [7.03, 7.58, 5.9], [11.17, 8.86, 0.27], [6.51, 5.9, 10.45], [10.51, 6.69, 1.99], [2.28, 9.95, 11.41], [0.12, 7.86, 6.53], [7.27, 0.88, 0.34], [6.33, 3.57, 0.77], [10.27, 8.32, 9.04], [2.0, 3.36, 2.6], [11.36, 10.53, 6.5], [10.93, 4.1, 1.49], [7.71, 3.47, 9.91], [10.47, 0.19, 4.15], [3.93, 6.2, 11.3], [6.48, 10.19, 9.91], [9.5, 3.12, 7.95], [1.89, 10.02, 4.81], [5.44, 8.97, 7.38], [11.07, 3.02, 4.04], [3.92, 8.63, 9.92], [9.41, 9.04, 2.35], [0.03, 8.52, 3.85], [8.54, 2.69, 5.0], [1.38, 1.04, 4.35], [8.51, 7.65, 0.09], [1.91, 6.16, 6.82], [9.1, 10.17, 10.55], [8.4, 9.82, 7.72], [3.46, 5.68, 2.36], [1.21, 2.67, 11.24], [0.58, 10.47, 2.22], [8.71, 0.56, 6.38], [7.35, 7.9, 9.04], [1.52, 7.4, 9.71], [4.79, 10.58, 0.41], [2.72, 8.73, 7.17], [6.23, 0.07, 7.54], [8.14, 0.94, 9.14], [3.69, 3.53, 0.22], [2.57, 7.37, 4.36], [0.93, 9.83, 8.98], [10.78, 4.02, 10.13], [3.83, 10.98, 8.78]]}}, "density": {"method": "The volume that VASP's r²SCAN gave after the learned potential's quench.", "known_error": "Against 31 measured amorphous metals it was 3% high on average, and its root-mean-square error in a change was 9%.", "g_per_cm3": 14.6}, "resistivity": {"method": "Calculated by the Kubo–Greenwood formula, in r²SCAN without spin, by our plane-wave PAW DFT code, at 500 eV on a shifted 3×3×3 mesh. The formula's delta function is broadened to a half-width of 0.1 eV at 1/e of its height. The conductivity is averaged over the axes. The structure is VASP's relaxed one, with no thermal motion, so the temperature enters only by the Fermi function. Spin–orbit coupling, localisation beyond the cell, and a real sample's impurities, voids and surfaces are left out.", "known_error": "It narrowly missed our bar on 93 measured amorphous metals with under 40% of Mn, Fe and Co. It was about 10% low on average, and the root-mean-square error of the logarithm was 26% (32% among films), against 53% for one constant. By a split made afterwards, the 71 that are based on transition metals give 21% against 28%, with 83% of clearly different pairs in the right order, where our bar is 85%. All ten that measure over 300 µΩ cm came out at 0.4 to 0.7 of that. Only one of the 93 held nitrogen, and none was a boride or phosphide of an early transition metal.", "cautions": ["Some of these results are doubtful; see the notes after them."], "at_300_k_microohm_cm": 172.0, "at_other_broadenings_microohm_cm": {"0.05 eV": 177.0, "0.2 eV": 164.0, "0.4 eV": 155.0}, "notes_on_the_results": {"cautions": ["In this cell, Bragg reflections are stronger than in most of our glasses, and such partial order can lower the resistivity.", "Among the checked alloys that were calculated at 100 to 200 µΩ cm, one constant did as well as this method (22%), so a small difference from another such alloy may not be real."]}}, "density_of_states": {"method": "Our sums over the same levels, in r²SCAN without spin, by our plane-wave PAW DFT code, each broadened by exp(−x²/s²) with s = 0.15 eV, and counting both spins.", "known_error": "It wasn't checked against measurements. A measured Sommerfeld coefficient is larger than the bare one, by the electrons' coupling to vibrations and spins.", "at_the_fermi_level_per_ev_and_atom": 0.54}, "run_times": ["r²SCAN ground state and Kubo–Greenwood sums in our DFT code (102 atoms): 280 s on 16 vCPUs (AMD EPYC)."]}